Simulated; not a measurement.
{"series": "recombinative desorption, as the crystal changes (reaction: H* + H* → H₂(g); face: (001)-2×1; cover of the other sites: none; site: neighbouring atoms of two dimers in one row; a guest atom: with one C atom as the first atom's partner in its dimer)", "what_changes": "the crystal", "about": "These values are gathered from the members' own records, and the series may have further members that aren't given here. A pair of members is compared in the methods that have both. The methods disagree on it if two put it in opposite orders, each by more than any stated margin, and it's otherwise too close to tell if one is within that margin. Signs are counted likewise. A percentage is null where the mean size is within the margin. Agreement between methods doesn't show that they're right.", "quantities": [{"quantity": "the barrier from the lowest earlier minimum on the surface to the saddle, in eV", "methods_and_checks": ["Plane-wave PAW DFT on slabs in the DFT code, with no zero-point terms. A learned potential proposed the structures, r²SCAN+rVV10 converged them, and any other method is a single point on those. This sort of step missed our check against measurements. Against 6 measured barriers to the desorption of H₂ from Si, Ge and diamond, and of HCl and HBr from Ge, with zero-point terms added and the lowest of our mechanisms for each, r²SCAN+rVV10 was off by 0.33 eV on average (15% of their mean size), and too high in 4. On the same structures the error was 0.34 eV (15%) in HSE06-D3(BJ), 0.43 eV (19%) in rev-vdW-DF2, 0.49 eV (21%) in RPBE. Of 8 differences over 0.3 eV between those cases, r²SCAN+rVV10 had the right sign in 8, and was off by 0.63 eV (39%) on average. Most of the references rest on desorption peaks with an assumed prefactor, and are uncertain by about 15%. The largest misses, on diamond, are each for one mechanism. RPBE has no dispersion term, so can put a state that dispersion binds, as it does a large adsorbed molecule, far too high. The methods' agreement is therefore also counted without it."], "members": [{"member": "Ge, at neighbouring atoms of two dimers in one row (Ge–H and Ge–H)", "note": "Its own record lists a doubt.", "r²SCAN+rVV10": 1.64, "HSE06-D3(BJ)": 1.75, "rev-vdW-DF2": 1.38, "RPBE": 1.44}, {"member": "Si, at neighbouring atoms of two dimers in one row (Si–H and Si–H)", "note": "Its own record lists a doubt. ", "r²SCAN+rVV10": 2.17, "HSE06-D3(BJ)": 2.14, "rev-vdW-DF2": 1.91, "RPBE": 1.97}], "agreement": {"margin": 0.03, "all methods but RPBE": {"on_each_member's_sign": {"agree": 2, "disagree": 0}, "on_each_pair's_order": {"agree": 1, "disagree": 0}}, "all methods": {"on_each_member's_sign": {"agree": 2, "disagree": 0}, "on_each_pair's_order": {"agree": 1, "disagree": 0}}, "HSE06-D3(BJ) against r²SCAN+rVV10": {"on_each_member's_sign": {"agree": 2, "disagree": 0}, "on_each_pair's_order": {"agree": 1, "disagree": 0}, "mean_difference": 0.04, "mean_absolute_difference_as_percent_of_the_mean_size": 3.7, "mean_absolute_difference_in_changes_between_members_as_percent_of_their_mean_size": 26.4}, "rev-vdW-DF2 against r²SCAN+rVV10": {"on_each_member's_sign": {"agree": 2, "disagree": 0}, "on_each_pair's_order": {"agree": 1, "disagree": 0}, "mean_difference": -0.26, "mean_absolute_difference_as_percent_of_the_mean_size": 13.6, "mean_absolute_difference_in_changes_between_members_as_percent_of_their_mean_size": 0.0}, "RPBE against r²SCAN+rVV10": {"on_each_member's_sign": {"agree": 2, "disagree": 0}, "on_each_pair's_order": {"agree": 1, "disagree": 0}, "mean_difference": -0.2, "mean_absolute_difference_as_percent_of_the_mean_size": 10.5, "mean_absolute_difference_in_changes_between_members_as_percent_of_their_mean_size": 0.0}}}, {"quantity": "the largest rise on the whole way from the reactants to the products, any desorption included, in eV", "methods_and_checks": ["Plane-wave PAW DFT on slabs in the DFT code, with no zero-point terms. A learned potential proposed the structures, r²SCAN+rVV10 converged them, and any other method is a single point on those. This sort of step missed our check against measurements. Against 6 measured barriers to the desorption of H₂ from Si, Ge and diamond, and of HCl and HBr from Ge, with zero-point terms added and the lowest of our mechanisms for each, r²SCAN+rVV10 was off by 0.33 eV on average (15% of their mean size), and too high in 4. On the same structures the error was 0.34 eV (15%) in HSE06-D3(BJ), 0.43 eV (19%) in rev-vdW-DF2, 0.49 eV (21%) in RPBE. Of 8 differences over 0.3 eV between those cases, r²SCAN+rVV10 had the right sign in 8, and was off by 0.63 eV (39%) on average. Most of the references rest on desorption peaks with an assumed prefactor, and are uncertain by about 15%. The largest misses, on diamond, are each for one mechanism. RPBE has no dispersion term, so can put a state that dispersion binds, as it does a large adsorbed molecule, far too high. The methods' agreement is therefore also counted without it."], "members": [{"member": "Ge, at neighbouring atoms of two dimers in one row (Ge–H and Ge–H)", "note": "Its own record lists a doubt.", "r²SCAN+rVV10": 1.64, "HSE06-D3(BJ)": 1.75, "rev-vdW-DF2": 1.38, "RPBE": 1.44}, {"member": "Si, at neighbouring atoms of two dimers in one row (Si–H and Si–H)", "note": "Its own record lists a doubt. ", "r²SCAN+rVV10": 2.17, "HSE06-D3(BJ)": 2.14, "rev-vdW-DF2": 1.91, "RPBE": 1.97}], "agreement": {"margin": 0.03, "all methods but RPBE": {"on_each_member's_sign": {"agree": 2, "disagree": 0}, "on_each_pair's_order": {"agree": 1, "disagree": 0}}, "all methods": {"on_each_member's_sign": {"agree": 2, "disagree": 0}, "on_each_pair's_order": {"agree": 1, "disagree": 0}}, "HSE06-D3(BJ) against r²SCAN+rVV10": {"on_each_member's_sign": {"agree": 2, "disagree": 0}, "on_each_pair's_order": {"agree": 1, "disagree": 0}, "mean_difference": 0.04, "mean_absolute_difference_as_percent_of_the_mean_size": 3.7, "mean_absolute_difference_in_changes_between_members_as_percent_of_their_mean_size": 26.4}, "rev-vdW-DF2 against r²SCAN+rVV10": {"on_each_member's_sign": {"agree": 2, "disagree": 0}, "on_each_pair's_order": {"agree": 1, "disagree": 0}, "mean_difference": -0.26, "mean_absolute_difference_as_percent_of_the_mean_size": 13.6, "mean_absolute_difference_in_changes_between_members_as_percent_of_their_mean_size": 0.0}, "RPBE against r²SCAN+rVV10": {"on_each_member's_sign": {"agree": 2, "disagree": 0}, "on_each_pair's_order": {"agree": 1, "disagree": 0}, "mean_difference": -0.2, "mean_absolute_difference_as_percent_of_the_mean_size": 10.5, "mean_absolute_difference_in_changes_between_members_as_percent_of_their_mean_size": 0.0}}}, {"quantity": "the reaction energy, in eV", "methods_and_checks": ["Plane-wave PAW DFT on slabs in the DFT code, with no zero-point terms. A learned potential proposed the structures, r²SCAN+rVV10 converged them, and any other method is a single point on those. This sort of step missed our check against measurements. Against 6 measured barriers to the desorption of H₂ from Si, Ge and diamond, and of HCl and HBr from Ge, with zero-point terms added and the lowest of our mechanisms for each, r²SCAN+rVV10 was off by 0.33 eV on average (15% of their mean size), and too high in 4. On the same structures the error was 0.34 eV (15%) in HSE06-D3(BJ), 0.43 eV (19%) in rev-vdW-DF2, 0.49 eV (21%) in RPBE. Of 8 differences over 0.3 eV between those cases, r²SCAN+rVV10 had the right sign in 8, and was off by 0.63 eV (39%) on average. Most of the references rest on desorption peaks with an assumed prefactor, and are uncertain by about 15%. The largest misses, on diamond, are each for one mechanism. RPBE has no dispersion term, so can put a state that dispersion binds, as it does a large adsorbed molecule, far too high. The methods' agreement is therefore also counted without it."], "members": [{"member": "Ge, at neighbouring atoms of two dimers in one row (Ge–H and Ge–H)", "note": "Its own record lists a doubt.", "r²SCAN+rVV10": 0.89, "HSE06-D3(BJ)": 0.81, "rev-vdW-DF2": 0.46, "RPBE": 0.33}, {"member": "Si, at neighbouring atoms of two dimers in one row (Si–H and Si–H)", "note": "Its own record lists a doubt.", "r²SCAN+rVV10": 1.73, "HSE06-D3(BJ)": 1.61, "rev-vdW-DF2": 1.41, "RPBE": 1.26}], "agreement": {"margin": 0.03, "all methods but RPBE": {"on_each_member's_sign": {"agree": 2, "disagree": 0}, "on_each_pair's_order": {"agree": 1, "disagree": 0}}, "all methods": {"on_each_member's_sign": {"agree": 2, "disagree": 0}, "on_each_pair's_order": {"agree": 1, "disagree": 0}}, "HSE06-D3(BJ) against r²SCAN+rVV10": {"on_each_member's_sign": {"agree": 2, "disagree": 0}, "on_each_pair's_order": {"agree": 1, "disagree": 0}, "mean_difference": -0.1, "mean_absolute_difference_as_percent_of_the_mean_size": 7.6, "mean_absolute_difference_in_changes_between_members_as_percent_of_their_mean_size": 4.8}, "rev-vdW-DF2 against r²SCAN+rVV10": {"on_each_member's_sign": {"agree": 2, "disagree": 0}, "on_each_pair's_order": {"agree": 1, "disagree": 0}, "mean_difference": -0.375, "mean_absolute_difference_as_percent_of_the_mean_size": 28.6, "mean_absolute_difference_in_changes_between_members_as_percent_of_their_mean_size": 13.1}, "RPBE against r²SCAN+rVV10": {"on_each_member's_sign": {"agree": 2, "disagree": 0}, "on_each_pair's_order": {"agree": 1, "disagree": 0}, "mean_difference": -0.515, "mean_absolute_difference_as_percent_of_the_mean_size": 39.3, "mean_absolute_difference_in_changes_between_members_as_percent_of_their_mean_size": 10.7}}}]}